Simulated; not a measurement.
{"formula": "C12H12F5NO4Ti", "space_group": "P-1", "property": "refractive index and optical absorption", "method": {"name": "r²SCAN+rVV10 by independent particles, moved to HSE06's gap, without excitons, local fields, phonons or spin–orbit coupling", "program": "dft", "known_error": "In our tests on three crystals of molecules or rare-gas atoms the refractive index was 6 to 9% too high, partly because their relaxed cells are denser than the measured ones."}, "notes": ["The onsets rest on HSE06's gap, which is too narrow in such crystals, and leave out excitons, which lower a real edge and so take back much of that error, or reverse it. In our two tests, that gap lay 0.3 and 0.4 eV above the measured edge of absorption.", "The remaining notes are on the crystal's structure and ground state.", "In a crystal of molecules, the gap in r²SCAN+rVV10 was typically 35 to 45% narrower than by G₀W₀ in our tests."], "structure": {"cell": {"a": 7.037, "b": 6.953, "c": 13.775, "alpha": 103.59, "beta": 93.73, "gamma": 100.2}, "sites": [["N", "2i", 0.2253, 0.1121, 0.3425], ["H", "2i", 0.0306, 0.3096, 0.3604], ["H", "2i", 0.0574, 0.9173, 0.6081], ["H", "2i", 0.049, -0.0001, 0.2013], ["H", "2i", 0.0569, 0.3897, 0.5414], ["H", "2i", 0.092, 0.3634, 0.2219], ["H", "2i", 0.1762, 0.1905, 0.5477], ["H", "2i", 0.1636, 0.7912, 0.3187], ["H", "2i", 0.2266, 0.9332, 0.4454], ["H", "2i", 0.2638, 0.2949, 0.1396], ["H", "2i", 0.3016, 0.009, 0.1993], ["H", "2i", 0.4855, 0.183, 0.5945], ["H", "2i", 0.4967, 0.1337, 0.7145], ["Ti", "2i", 0.4918, 0.6491, 0.6128], ["C", "2i", 0.0734, 0.1978, 0.3964], ["C", "2i", 0.1555, 0.2993, 0.5039], ["C", "2i", 0.193, 0.0893, 0.2334], ["C", "2i", 0.2239, 0.3001, 0.2155], ["C", "2i", 0.2109, 0.4326, 0.9184], ["C", "2i", 0.2217, 0.4252, 0.8175], ["C", "2i", 0.2441, 0.6174, 0.9887], ["C", "2i", 0.2584, 0.9252, 0.3683], ["C", "2i", 0.2642, 0.5995, 0.7819], ["C", "2i", 0.2856, 0.793, 0.9564], ["C", "2i", 0.2977, 0.7833, 0.8556], ["C", "2i", 0.4718, 0.9196, 0.3628], ["O", "2i", 0.2639, 0.5913, 0.686], ["O", "2i", 0.3386, 0.4239, 0.5022], ["O", "2i", 0.3728, 0.4252, 0.2874], ["O", "2i", 0.4226, 0.8823, 0.5949], ["F", "2i", 0.164, 0.2627, 0.9485], ["F", "2i", 0.1857, 0.2448, 0.7507], ["F", "2i", 0.2334, 0.627, 0.0864], ["F", "2i", 0.3125, 0.9717, 0.0232], ["F", "2i", 0.34, 0.9558, 0.8269]], "relaxed_in": "r²SCAN+rVV10", "starting_structure": "a measured one from the Crystallography Open Database"}, "values": {"refractive_index_at_long_wavelengths": 1.72, "electronic_permittivity": 2.95, "refractive_index_at_589_nm": 1.75, "refractive_index_at_589_nm_by_polarisation": {"at 6° from a": 1.63, "at 34° from b": 1.79, "at 17° from c": 1.84}, "birefringence_at_long_wavelengths": 0.185, "birefringence_at_589_nm": 0.209, "abbe_number": 28, "onset_of_direct_absorption_at_1_per_μm_eV": 4.19, "onset_above_band_gap_eV": 0.07, "onset_of_direct_absorption_at_10_per_μm_eV": 4.53, "direct_absorption_at_589_nm_per_μm": 0, "efficiency_of_an_ideal_solar_cell_0.5_μm_thick_by_direct_absorption_percent": 0.0}, "ground_state": {"method": "r²SCAN+rVV10", "program": "dft", "energy_above_hull_meV_per_atom": 385, "magnetic_order": "none"}, "notes_on_the_results": {"notes": ["Every transition is moved up by 1.11 eV, which makes the least direct gap 4.12 eV, as in HSE06. That is also its band gap.", "The transition across r²SCAN+rVV10's least direct gap, at Γ, is forbidden or nearly so: its Kane energy 2|p|²/m is under 0.01 eV. The first transition at that point whose mean Kane energy is 1 eV or more lies 1.57 eV higher.", "Some polarisation reaches 1 per μm at 4.13 eV, and at 5.06 eV all of them do, a spread of 0.92 eV. The first polarisation lies at 34° from c and the last at 44° from b, 84° apart. In between, the strongest absorption falls back to 0.76 per μm, at 4.26 eV.", "Up to 11 eV, the mean ε₂, smoothed by 0.1 eV, has 5 peaks, of which the lowest in energy and the most prominent are 0.86 at 4.6 eV, 4.1 at 5.8 eV, 3.6 at 6.5 eV and 1.0 at 9.4 eV.", "The remaining notes are on the crystal's structure and ground state.", "Its volume ends 5% smaller than in the measured structure from which it began. The calculation leaves out thermal and zero-point expansion."]}, "run_times": {"this_property": ["HSE06 single point with band energies (70 atoms, 12 k-points, bands at 6 k-points): 62 s on 32 vCPUs (Intel Xeon).", "r²SCAN+rVV10 single point with independent-particle optics (70 atoms, 30 k-points, 307 bands, k·p interpolation between the k-points): 36 s on 16 vCPUs (AMD EPYC).", "r²SCAN+rVV10 single point with independent-particle optics (70 atoms, 30 k-points, 1 k-point for the optics, 106 empty bands): 1.8 min on 16 vCPUs (Intel Xeon).", "Together these used 71 vCPU-minutes."]}}